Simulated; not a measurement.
{"formula": "Er3InN", "space_group": "Pm-3m", "property": "Bader charges", "method": {"name": "r²SCAN, with Bader's analysis of the density", "program": "our DFT code", "known_error": "In our tests on ten compounds of lanthanides with 4f in the core, our DFT code's charge on the lanthanide was 0.03 to 0.08 e higher than VASP's, and no other element's differed by more."}, "notes": ["A Bader charge is not an oxidation state: in a salt it's usually smaller, and in an alloy it also counts how the atoms share the space.", "Our own script averages the atoms' charges, and gives any maximum of the density on a bond between two like atoms of a non-metal or metalloid to those atoms.", "Electrons between the atoms, as in an electride, count as an atom's unless the density has a maximum there.", "The remaining notes are on the crystal's structure and ground state.", "Er is calculated as trivalent, with its 4f electrons held in the core, so their moment and levels are left out. Its PAW file is pslibrary's, regenerated with an added f projector that was set by agreement with VASP."], "values": {"mean_charges_e": {"Er": 1.4, "In": -2.19, "N": -2.02}, "mean_basin_volumes_Å3": {"Er": 17.4, "In": 39.1, "N": 14.4}}, "structure": {"cell": {"a": 4.731}, "sites": [["Er", "3c", 0, 0.5, 0.5], ["In", "1a", 0, 0, 0], ["N", "1b", 0.5, 0.5, 0.5]], "relaxed_in": "r²SCAN", "starting_structure": "a measured one from the Crystallography Open Database"}, "ground_state": {"method": "r²SCAN", "program": "our DFT code", "energy_above_hull_meV_per_atom": 0, "magnetic_order_without_4f_moments": "none"}, "run_times": {"this_property": ["Our DFT code, r²SCAN single point with Bader charges (5 atoms, 864 k-points): 9 s on 4 vCPUs (AMD EPYC)."]}}